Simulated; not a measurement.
{"subject": "A step of wet etching: the Si–Si bond of SiF₃–Si(SiH₃)₂GeH₃, attacked in water by HF, with 3 further water molecules", "context": "The cluster is a free molecule that stands for one site of SiGe, with no lattice to hold it. The etchant is met in dilute HF. Clusters and etchants are crossed systematically, so this needn't be a workable etch, and one step's rate isn't a film's etch rate.", "cluster_smiles": "F[Si:1](F)(F)[Si:2]([SiH3])([SiH3])[GeH3]", "etchant_smiles": "[FH:3]", "numbered_atoms": "1 is the centre, 2 leaves it, and 3 or an atom like it attacks. Protons on N, O, S and halogens are free to move, so the names are of the starting forms.", "total_charge": 0, "method": {"search": "A learned potential (OrbMol-v2), with a correction for the solvent that we fitted to DFT, searched at random for the complexes, intermediates and saddles, with protons passing directly or by way of the other molecules. It kept only paths on which the named etchant breaks the named bond, though a water may bind the centre too, and which leave the cluster's other bonds whole. So an attack by another of the molecules, on another bond or on a capping group may be faster. Most of that search ran on a quicker network that we taught to copy the potential, which then refined the lowest. All structures are closed shells, so no path by way of radicals, or of the solid's own electrons and holes, was searched.", "structures_and_vibrations": "B3LYP-D4 in PySCF, in a C-PCM continuum of water with SMD's radii (but at least 2 Å for metals), then converged the lowest candidates, followed each saddle downhill to both its ends by relaxations in short steps, and gave the vibrations, by differences of its forces. Its basis is def2-SVP on H to F, and def2-TZVP on heavier atoms without the main groups' f functions, with diffuse functions on N, chalcogens and halogens. Every structure, vibration and energy here is from DFT or beyond. ", "energies": "Final energies are single points by PySCF, in the def2-TZVPD basis with density fitting, in SMD's continuum of water at 25 °C, with SMD18's radii for Br and I and at least 2 Å for each metal. Elements past Kr have def2's scalar-relativistic core potentials, and there is no other relativity, no spin–orbit coupling and no counterpoise correction. The second continuum is C-PCM, with 1.2 times the van der Waals radii (1.32 Å for H, and at least 2.4 Å for metals) and no surface tensions. The values in a vacuum are on the same structures. There most ions with two or more negative charges don't bind their last electrons, which only the basis holds in. CCSD(T) is a composite estimate of its basis limit in a vacuum, with ωB97M-V's solvation energy added: Hartree–Fock in quadruple zeta, MP2's correlation extrapolated from triple and quadruple zeta (both by PySCF), and Psi4's DLPNO-CCSD(T) less its local MP2 in triple zeta, with its normal cut-offs, but for a tight one on pairs and looser ones on triples. The bases are jun-cc-pV(n+d)Z for H, B to F and Al to Cl, cc-pwCVnZ for the d block, and aug-cc-pwCVnZ less its highest diffuse shell for the heavier p block, with core potentials from Cu on. The d block's outer cores and the heavier p block's d shells are correlated, and other cores are frozen. On 14 small reactions of ours, the local approximation was 0.014 eV (0.6% of their mean size) from canonical CCSD(T) on average, and at most 0.04 eV (3%), and bound every complex a little too weakly.", "charges_and_bond_orders": "Charges, Wiberg's bond orders (both in intrinsic atomic orbitals) and frontier levels are ωB97M-V's in SMD. Atoms are numbered by their lines in that point's own structure, and angles are in degrees.", "free_energies": "A free energy adds to each method's energy the zero-point and thermal terms of a rigid rotor and harmonic oscillator, with Grimme's free-rotor entropy for soft modes, at 1 mol/L. Each state is the lowest arrangement that was found for it, with no symmetry number or entropy of conformers, so values are for one bond. Changes of conformer and of hydrogen bonds, the moves of protons away from an intermediate's centre or within the reactants' and products' complexes, and a metal's uptake of water are all taken to be fast.", "barriers_and_rates": "The barrier is the largest rise in free energy along the path, from the separate reactants, their complex, or any intermediate that is reached before that rise's top. B3LYP-D4, with estimated thermal terms, judges which minima off the path are so reached. But where such a minimum seemed deep enough to raise the barrier, and its way in lay within about 30 kJ/mol of that top, ωB97M-V at 25 °C settles it for all methods. Every method's barrier is along the path that is lowest by ωB97M-V, which needn't be its own lowest. Rates are Eyring's, with no tunnelling or recrossing. The continuum is that of pure water at 25 °C at every temperature, which is a rough stand-in for a hot or concentrated bath, and its own entropy is counted in the energy. Bringing molecules together costs a gas's entropy here, so a barrier from the separate reactants probably grows too fast with temperature, by roughly 15 kJ/mol in 100 K, and these rates give no reliable activation energy."}, "known_errors": "These calculations missed their check against measurements, in every method. On 31 measured rates of molecules in water, ωB97M-V's barriers are 13 kJ/mol (17%) off on average, which is over a hundredfold in rate. It orders 49 of 53 clearly different pairs of molecules' rates rightly, but its differences are about as far off as the measured ones are large. Against 19 etch rates of Si, Ge and their compounds, each taken as one site's barrier, it's 27 kJ/mol (30%) off, and orders only 16 of 21 clear pairs rightly, so it doesn't predict selectivities. Its 22 activation energies are 30 kJ/mol (51%) too low on average. No molecule tested an oxidation, fluoride's attack on Si, or any bond of Si or Ge but Si–O, and nothing tested HfO₂, ZrO₂, a low-k film or any III–V compound but AlN. For Si–Si and Si–H bonds, ωB97M-V's barriers are 4 kJ/mol (5%) off on average against five etch rates of silicon, in baths with no oxidant. In our own tests, three new searches in place of the one, with an earlier and less thorough way of following them up, moved 102 barriers by 4 kJ/mol (6%) on average, 13 of them by over 10, and by at most 26. Converging and vibrating the structures again in a triple-zeta basis on every atom moved 21 smaller cases' barriers by 1.2 kJ/mol (1.4%) on average, and by at most 4. The forces leave out the grid's response. Adding it, on a finer grid, moved 34 structures' free energies by 0.3 kJ/mol on average (0.4% of a typical barrier), and by at most 3.", "separate_reactants": {"about": "The zero of every level is the cluster alone at 1 mol/L, and the etchant together with its waters at 1 mol/L, each in the continuum.", "cluster": {"centre": "Si2", "centre's_charge": 1.72, "centre's_neighbours": [{"atoms": "Si2–Si5", "group": "Si(Ge)(Si)(Si), which leaves", "length_ang": 2.313, "bond_order": 0.93, "charge": -0.25}, {"atoms": "Si2–F1", "group": "F", "length_ang": 1.606, "bond_order": 0.65, "charge": -0.57, "hydrogen_bonds_accepted": 0, "angle_from_the_leaving_atom": 114}, {"atoms": "Si2–F3", "group": "F", "length_ang": 1.606, "bond_order": 0.65, "charge": -0.57, "hydrogen_bonds_accepted": 0, "angle_from_the_leaving_atom": 115}, {"atoms": "Si2–F4", "group": "F", "length_ang": 1.606, "bond_order": 0.65, "charge": -0.57, "hydrogen_bonds_accepted": 0, "angle_from_the_leaving_atom": 114}], "highest_filled_eV": -9.889, "lowest_empty_eV": 0.797, "imaginary_modes_counted_as_real_per_cm": ["20i"]}, "etchant_with_its_waters": {"molecules": "HF + 3 H₂O", "highest_filled_eV": -11.694}}, "mechanism": "associative: the centre takes a new group, and the bond breaks afterwards", "lowest_path_found": [{"point": "the reactants' complex", "molecules": "GeSi₄H₉F₃ + HF + 3 H₂O", "free_energy_at_25_C_kJ_per_mol": {"ωB97M-V": 28.3, "PBE0-D3(BJ)": 31.9, "r²SCAN-D4": 25.8, "LC-ωPBE-D3(BJ)": 31.6, "ωB97M-V in C-PCM": 38.7}, "energy_without_thermal_terms_by_ωB97M-V_kJ_per_mol": -26.7, "centre": "Si2", "centre's_charge": 1.7, "centre's_neighbours": [{"atoms": "Si2–Si5", "group": "Si(Ge)(Si)(Si), which leaves", "length_ang": 2.318, "bond_order": 0.93, "charge": -0.23}, {"atoms": "Si2–F1", "group": "F", "length_ang": 1.604, "bond_order": 0.65, "charge": -0.57, "hydrogen_bonds_accepted": 0, "angle_from_the_leaving_atom": 117}, {"atoms": "Si2–F3", "group": "F", "length_ang": 1.616, "bond_order": 0.63, "charge": -0.58, "hydrogen_bonds_accepted": 0, "angle_from_the_leaving_atom": 108}, {"atoms": "Si2–F4", "group": "F", "length_ang": 1.604, "bond_order": 0.65, "charge": -0.57, "hydrogen_bonds_accepted": 0, "angle_from_the_leaving_atom": 118}]}, {"point": "saddle 1", "what": "Between the two ends of its descents, Si2–F9 forms and H22 moves from F9 to O12.", "unstable_mode_per_cm": "120i", "that_mode_mostly_changes": ["Si2–F9", "F9–H22", "O12–H22"], "free_energy_at_25_C_kJ_per_mol": {"ωB97M-V": 26.2, "PBE0-D3(BJ)": 30.5, "r²SCAN-D4": 25.0, "LC-ωPBE-D3(BJ)": 28.2, "ωB97M-V in C-PCM": 39.1}, "energy_without_thermal_terms_by_ωB97M-V_kJ_per_mol": -26.8, "note": "By ωB97M-V, with the thermal terms, it lies under a neighbouring minimum, and so is no barrier from that side.", "centre": "Si2", "centre's_charge": 1.69, "centre's_neighbours": [{"atoms": "Si2–Si5", "group": "Si(Ge)(Si)(Si), which leaves", "length_ang": 2.319, "bond_order": 0.92, "charge": -0.21}, {"atoms": "Si2–F1", "group": "F", "length_ang": 1.616, "bond_order": 0.63, "charge": -0.57, "hydrogen_bonds_accepted": 1, "angle_from_the_leaving_atom": 121}, {"atoms": "Si2–F3", "group": "F", "length_ang": 1.632, "bond_order": 0.6, "charge": -0.6, "hydrogen_bonds_accepted": 0, "angle_from_the_leaving_atom": 105}, {"atoms": "Si2–F4", "group": "F", "length_ang": 1.608, "bond_order": 0.64, "charge": -0.57, "hydrogen_bonds_accepted": 0, "angle_from_the_leaving_atom": 120}, {"atoms": "Si2–F9", "group": "F", "length_ang": 2.44, "bond_order": 0.13, "charge": -0.61, "hydrogen_bonds_accepted": 1, "angle_from_the_leaving_atom": 79}], "other_changing_bonds": [{"atoms": "F9–H22", "length_ang": 1.158, "bond_order": 0.39}, {"atoms": "O12–H22", "length_ang": 1.189, "bond_order": 0.44}]}, {"point": "intermediate 1", "what": "an adduct", "molecules": "GeSi₄H₉F₄⁻ + H₃O⁺ + 2 H₂O", "free_energy_at_25_C_kJ_per_mol": {"ωB97M-V": 5.8, "PBE0-D3(BJ)": 9.1, "r²SCAN-D4": 4.1, "LC-ωPBE-D3(BJ)": 6.8, "ωB97M-V in C-PCM": 27.5}, "energy_without_thermal_terms_by_ωB97M-V_kJ_per_mol": -61.6, "centre": "Si2", "centre's_charge": 1.72, "centre's_neighbours": [{"atoms": "Si2–Si5", "group": "Si(Ge)(Si)(Si), which leaves", "length_ang": 2.342, "bond_order": 0.87, "charge": -0.24}, {"atoms": "Si2–F1", "group": "F", "length_ang": 1.638, "bond_order": 0.61, "charge": -0.6, "hydrogen_bonds_accepted": 0, "angle_from_the_leaving_atom": 124}, {"atoms": "Si2–F3", "group": "F", "length_ang": 1.699, "bond_order": 0.51, "charge": -0.64, "hydrogen_bonds_accepted": 0, "angle_from_the_leaving_atom": 92}, {"atoms": "Si2–F4", "group": "F", "length_ang": 1.653, "bond_order": 0.58, "charge": -0.58, "hydrogen_bonds_accepted": 1, "angle_from_the_leaving_atom": 123}, {"atoms": "Si2–F9", "group": "F", "length_ang": 1.765, "bond_order": 0.44, "charge": -0.61, "hydrogen_bonds_accepted": 1, "angle_from_the_leaving_atom": 91}]}, {"point": "saddle 2", "what": "Between the two ends of its descents, Si2–O11 forms.", "unstable_mode_per_cm": "58i", "that_mode_mostly_changes": ["Si2–O11"], "free_energy_at_25_C_kJ_per_mol": {"ωB97M-V": 43.8, "PBE0-D3(BJ)": 55.0, "r²SCAN-D4": 46.4, "LC-ωPBE-D3(BJ)": 49.8, "ωB97M-V in C-PCM": 67.5}, "energy_without_thermal_terms_by_ωB97M-V_kJ_per_mol": -22.3, "centre": "Si2", "centre's_charge": 1.72, "centre's_neighbours": [{"atoms": "Si2–Si5", "group": "Si(Ge)(Si)(Si), which leaves", "length_ang": 2.372, "bond_order": 0.84, "charge": -0.22}, {"atoms": "Si2–F1", "group": "F", "length_ang": 1.771, "bond_order": 0.43, "charge": -0.59, "hydrogen_bonds_accepted": 1, "angle_from_the_leaving_atom": 89}, {"atoms": "Si2–F3", "group": "F", "length_ang": 1.69, "bond_order": 0.52, "charge": -0.63, "hydrogen_bonds_accepted": 0, "angle_from_the_leaving_atom": 91}, {"atoms": "Si2–F4", "group": "F", "length_ang": 1.652, "bond_order": 0.58, "charge": -0.61, "hydrogen_bonds_accepted": 0, "angle_from_the_leaving_atom": 157}, {"atoms": "Si2–F9", "group": "F", "length_ang": 1.647, "bond_order": 0.57, "charge": -0.61, "hydrogen_bonds_accepted": 0, "angle_from_the_leaving_atom": 103}, {"atoms": "Si2–O11", "group": "OH₂", "length_ang": 2.749, "bond_order": 0.09, "charge": -0.77, "hydrogen_bonds_accepted": 0, "angle_from_the_leaving_atom": 85}], "other_imaginary_modes_counted_as_real_per_cm": ["15i"]}, {"point": "intermediate 2", "what": "an adduct", "molecules": "GeSi₄H₁₁OF₄⁻ + H₃O⁺ + H₂O", "free_energy_at_25_C_kJ_per_mol": {"ωB97M-V": 29.8, "PBE0-D3(BJ)": 40.8, "r²SCAN-D4": 29.2, "LC-ωPBE-D3(BJ)": 34.2, "ωB97M-V in C-PCM": 55.7}, "energy_without_thermal_terms_by_ωB97M-V_kJ_per_mol": -38.5, "centre": "Si2", "centre's_charge": 1.72, "centre's_neighbours": [{"atoms": "Si2–Si5", "group": "Si(Ge)(Si)(Si), which leaves", "length_ang": 2.395, "bond_order": 0.79, "charge": -0.23}, {"atoms": "Si2–F1", "group": "F", "length_ang": 1.679, "bond_order": 0.54, "charge": -0.63, "hydrogen_bonds_accepted": 0, "angle_from_the_leaving_atom": 170}, {"atoms": "Si2–F3", "group": "F", "length_ang": 1.698, "bond_order": 0.51, "charge": -0.6, "hydrogen_bonds_accepted": 1, "angle_from_the_leaving_atom": 97}, {"atoms": "Si2–F4", "group": "F", "length_ang": 1.76, "bond_order": 0.44, "charge": -0.59, "hydrogen_bonds_accepted": 1, "angle_from_the_leaving_atom": 90}, {"atoms": "Si2–F9", "group": "F", "length_ang": 1.69, "bond_order": 0.52, "charge": -0.63, "hydrogen_bonds_accepted": 0, "angle_from_the_leaving_atom": 92}, {"atoms": "Si2–O11", "group": "OH₂", "length_ang": 2.075, "bond_order": 0.3, "charge": -0.68, "hydrogen_bonds_accepted": 0, "angle_from_the_leaving_atom": 86}]}, {"point": "saddle 3", "what": "Between the two ends of its descents, Si2–Si5 breaks and H22 moves from O12 to Si5.", "unstable_mode_per_cm": "54i", "that_mode_mostly_changes": ["Si2–Si5", "Si5–H22"], "free_energy_at_25_C_kJ_per_mol": {"ωB97M-V": 87.5, "PBE0-D3(BJ)": 97.3, "r²SCAN-D4": 82.4, "LC-ωPBE-D3(BJ)": 107.1, "ωB97M-V in C-PCM": 112.9}, "energy_without_thermal_terms_by_ωB97M-V_kJ_per_mol": 15.6, "centre": "Si2", "centre's_charge": 2.01, "centre's_neighbours": [{"atoms": "Si2–Si5", "group": "Si(Ge)(Si)(Si), which leaves", "length_ang": 3.172, "bond_order": 0.19, "charge": -0.47}, {"atoms": "Si2–F1", "group": "F", "length_ang": 1.643, "bond_order": 0.57, "charge": -0.61, "hydrogen_bonds_accepted": 0, "angle_from_the_leaving_atom": 88}, {"atoms": "Si2–F3", "group": "F", "length_ang": 1.644, "bond_order": 0.57, "charge": -0.6, "hydrogen_bonds_accepted": 0, "angle_from_the_leaving_atom": 74}, {"atoms": "Si2–F4", "group": "F", "length_ang": 1.629, "bond_order": 0.59, "charge": -0.61, "hydrogen_bonds_accepted": 0, "angle_from_the_leaving_atom": 173}, {"atoms": "Si2–F9", "group": "F", "length_ang": 1.645, "bond_order": 0.58, "charge": -0.6, "hydrogen_bonds_accepted": 0, "angle_from_the_leaving_atom": 81}, {"atoms": "Si2–O11", "group": "OH₂", "length_ang": 1.843, "bond_order": 0.44, "charge": -0.68, "hydrogen_bonds_accepted": 0, "angle_from_the_leaving_atom": 86}], "other_changing_bonds": [{"atoms": "Si5–H22", "length_ang": 2.231, "bond_order": 0.15}, {"atoms": "O12–H22", "length_ang": 1.029, "bond_order": 0.67}]}, {"point": "the products' complex", "molecules": "SiH₄O₂F₄ + GeSi₃H₁₀ + H₂O", "free_energy_at_25_C_kJ_per_mol": {"ωB97M-V": -89.9, "PBE0-D3(BJ)": -60.5, "r²SCAN-D4": -81.7, "LC-ωPBE-D3(BJ)": -76.5, "ωB97M-V in C-PCM": -74.8}, "energy_without_thermal_terms_by_ωB97M-V_kJ_per_mol": -155.9, "centre": "Si2", "centre's_charge": 2.02, "centre's_neighbours": [{"atoms": "Si2–Si5", "group": "SiH(Ge)(Si)(Si), which leaves", "length_ang": 4.86, "bond_order": 0, "charge": 0.04}, {"atoms": "Si2–F1", "group": "F", "length_ang": 1.656, "bond_order": 0.56, "charge": -0.63, "hydrogen_bonds_accepted": 0}, {"atoms": "Si2–F3", "group": "F", "length_ang": 1.666, "bond_order": 0.53, "charge": -0.63, "hydrogen_bonds_accepted": 0}, {"atoms": "Si2–F4", "group": "F", "length_ang": 1.662, "bond_order": 0.53, "charge": -0.64, "hydrogen_bonds_accepted": 0}, {"atoms": "Si2–F9", "group": "F", "length_ang": 1.664, "bond_order": 0.55, "charge": -0.63, "hydrogen_bonds_accepted": 0}, {"atoms": "Si2–O11", "group": "OH₂", "length_ang": 1.946, "bond_order": 0.35, "charge": -0.66, "hydrogen_bonds_accepted": 0}, {"atoms": "Si2–O12", "group": "OH₂", "length_ang": 1.868, "bond_order": 0.41, "charge": -0.69, "hydrogen_bonds_accepted": 0}]}], "barrier": {"at_25_C_kJ_per_mol": {"ωB97M-V": 87.5, "PBE0-D3(BJ)": 97.3, "r²SCAN-D4": 82.4, "LC-ωPBE-D3(BJ)": 107.1, "ωB97M-V in C-PCM": 112.9}, "range_over_the_methods_kJ_per_mol": 30.5, "that_range_as_percent_of_ωB97M-V's_barrier": 35, "by_ωB97M-V_it_runs": "from the separate reactants to saddle 3", "its_parts_by_ωB97M-V_kJ_per_mol": {"energy_in_a_vacuum": 180.1, "the_continuum": -164.5, "zero_point_energy": 12.7, "thermal_enthalpy": -4.5, "minus_T_times_entropy": 63.6}, "the_same_rise_by_the_structures'_B3LYP-D4_kJ_per_mol": 123.8}, "rates": [{"celsius": 25, "barrier_by_ωB97M-V_kJ_per_mol": 87.5, "log10_of_the_rate_per_second_with_1_mol_per_L_of_etchant": {"ωB97M-V": -2.5, "PBE0-D3(BJ)": -4.3, "r²SCAN-D4": -1.6, "LC-ωPBE-D3(BJ)": -6.0, "ωB97M-V in C-PCM": -7.0}, "log10_of_the_dilute_rate_constant_from_the_separate_reactants_by_ωB97M-V_L_per_mol_s": -2.5}, {"celsius": 80, "barrier_by_ωB97M-V_kJ_per_mol": 99.1, "log10_of_the_rate_per_second_with_1_mol_per_L_of_etchant": {"ωB97M-V": -1.8, "PBE0-D3(BJ)": -3.2, "r²SCAN-D4": -1.0, "LC-ωPBE-D3(BJ)": -4.7, "ωB97M-V in C-PCM": -5.5}}], "net_reaction": {"about": "That bond's reaction with the neutral reagent, between separate molecules in the continuum with no explicit water, each at 1 mol/L but for water, which is pure. Against eight measured equilibria, ωB97M-V's net reactions are 28 kJ/mol (109%) too favourable for the four in which HF replaces a borate's OH, and 6 (47%) off on average for the rest. Against the NBS tables (Wagman et al., J. Phys. Chem. Ref. Data 11, Suppl. 2, 1982), ωB97M-V in SMD hydrates a lone HF 14 kJ/mol (43%) too weakly, and a water 4 kJ/mol (16%) too strongly, which by itself makes the side with HF too high.", "smiles": "F + F[Si](F)(F)[Si]([SiH3])([SiH3])[GeH3] >> F[Si](F)(F)F + [SiH3][SiH]([SiH3])[GeH3]", "free_energy_at_25_C_kJ_per_mol": {"ωB97M-V": -116.0, "PBE0-D3(BJ)": -97.9, "r²SCAN-D4": -117.5, "LC-ωPBE-D3(BJ)": -99.7, "CCSD(T)": -120.2, "ωB97M-V in C-PCM": -120.4}, "energy_without_thermal_terms_by_ωB97M-V_kJ_per_mol": -103.8}, "other_saddles_or_held_points": {"about": "These are the structures' own B3LYP-D4 energies, with no thermal terms, above the reactants' complex. None is on the paths above.", "list": [{"between": ["intermediate 2", "a side reaction's product"], "is_a_saddle": true, "energy_kJ_per_mol": 30.1, "changing_bonds_ang": ["F–Si 2.29", "F–H 1.10", "O–H 1.25"]}, {"between": ["intermediate 1", "an intermediate with the bond broken and a new group on the centre"], "is_a_saddle": true, "energy_kJ_per_mol": 83.5, "changing_bonds_ang": ["Si–Si 3.31"]}, {"between": ["the products' complex", "intermediate 1"], "is_a_saddle": true, "energy_kJ_per_mol": 91.1, "changing_bonds_ang": ["Si–Si 3.26", "Si–O 1.87", "Si–H 2.29"]}]}, "starts_in_the_search": 8505, "doubts": ["Some of these results are doubtful; see the notes after them."], "series": ["SiF₃ bound to a larger piece of Si or SiGe, in which what changes is the group that leaves", "SiF₃–Si(SiH₃)₂GeH₃ with each etchant"], "structures_ang": {"the separate cluster": ["F 0.516 -2.993 -0.996", "Si -0.674 -1.929 -0.809", "F -1.766 -2.699 0.082", "F -1.349 -1.820 -2.262", "Si 0.023 0.099 0.058", "Si -1.911 1.394 0.370", "Si 1.114 -0.390 2.079", "Ge 1.504 1.040 -1.581", "H -2.817 0.732 1.342", "H -2.616 1.566 -0.925", "H -1.513 2.725 0.894", "H 2.272 -1.282 1.822", "H 1.592 0.880 2.681", "H 0.175 -1.057 3.017", "H 0.736 1.273 -2.895", "H 2.679 0.077 -1.828", "H 2.037 2.382 -1.048"], "the reactants' complex": ["F 1.854 -0.224 0.796", "Si 1.078 -1.389 0.011", "F 1.575 -2.715 0.789", "F 1.789 -1.533 -1.420", "Si -1.238 -1.332 0.065", "Si -1.871 -3.594 0.082", "Si -2.178 -0.218 -1.772", "Ge -1.831 -0.333 2.165", "F 0.610 1.044 -1.430", "O 2.645 3.323 0.734", "O 0.114 2.684 0.225", "O 3.299 1.772 -1.452", "H -3.354 -3.684 0.074", "H -1.339 -4.293 -1.117", "H -1.350 -4.265 1.301", "H -2.254 1.244 -1.541", "H -1.428 -0.510 -3.017", "H -3.563 -0.739 -1.924", "H -1.072 -1.031 3.309", "H -1.480 1.168 2.176", "H -3.347 -0.488 2.384", "H 0.355 1.761 -0.701", "H 3.011 2.763 0.005", "H 3.013 2.953 1.551", "H 1.024 2.964 0.542", "H -0.325 2.263 0.984", "H 3.865 1.006 -1.270", "H 2.398 1.401 -1.551"], "saddle 1": ["F 2.627 -0.035 1.063", "Si 1.331 -0.480 1.919", "F 1.872 -1.923 2.457", "F 1.337 0.346 3.298", "Si -0.681 -0.964 0.872", "Si -2.218 0.781 1.145", "Si -1.446 -2.937 1.891", "Ge -0.210 -1.454 -1.428", "F 0.674 1.742 1.154", "O -0.885 2.620 -2.560", "O 2.988 0.539 -1.778", "O 1.281 2.440 -1.002", "H -2.075 1.812 0.090", "H -3.590 0.211 1.048", "H -2.074 1.405 2.484", "H -2.791 -3.282 1.361", "H -1.549 -2.765 3.365", "H -0.520 -4.064 1.609", "H 1.075 -2.298 -1.530", "H -0.036 -0.168 -2.253", "H -1.386 -2.266 -2.008", "H 0.960 2.081 0.085", "H -1.014 1.768 -3.008", "H -1.657 2.702 -1.976", "H 2.582 -0.092 -2.394", "H 3.038 0.059 -0.934", "H 1.894 1.743 -1.377", "H 0.475 2.481 -1.594"], "intermediate 1": ["F 0.618 2.202 -2.904", "Si 0.621 0.826 -2.015", "F 0.153 -0.087 -3.369", "F 2.091 0.071 -2.015", "Si -1.205 0.066 -0.761", "Si -1.897 1.647 0.821", "Si -2.981 -0.445 -2.201", "Ge -0.590 -1.982 0.323", "F 1.187 1.784 -0.645", "O 3.203 -1.337 0.178", "O 2.497 0.809 1.363", "O 1.012 0.299 3.384", "H -0.845 1.913 1.835", "H -2.228 2.934 0.151", "H -3.117 1.178 1.533", "H -3.259 0.686 -3.128", "H -2.674 -1.649 -3.017", "H -4.226 -0.719 -1.432", "H 0.023 -2.959 -0.703", "H 0.445 -1.765 1.443", "H -1.833 -2.655 0.944", "H 1.958 1.246 0.645", "H 2.876 -1.108 -0.713", "H 2.650 -2.082 0.464", "H 1.880 0.615 2.165", "H 2.804 -0.092 0.959", "H 0.429 -0.440 3.140", "H 0.409 1.041 3.558"], "saddle 2": ["F -0.331 -0.278 2.178", "Si -1.256 -1.376 1.142", "F -2.282 -2.153 0.047", "F -2.569 -0.938 2.045", "Si 0.424 -1.152 -0.517", "Si 0.388 -3.055 -1.886", "Si 0.377 0.692 -1.953", "Ge 2.584 -1.083 0.520", "F -0.778 -2.720 1.964", "O -1.118 3.350 0.643", "O -2.348 0.863 -0.020", "O 0.609 2.048 1.939", "H -0.814 -3.074 -2.764", "H 0.372 -4.301 -1.071", "H 1.586 -3.114 -2.770", "H 1.492 0.588 -2.935", "H -0.892 0.771 -2.729", "H 0.548 1.973 -1.220", "H 2.884 0.311 1.122", "H 2.699 -2.110 1.669", "H 3.718 -1.388 -0.487", "H 0.227 1.115 2.034", "H -0.760 3.825 -0.126", "H -0.074 2.624 1.398", "H -2.539 0.853 -0.969", "H -1.981 1.752 0.157", "H -1.597 4.012 1.169", "H 1.430 1.967 1.415"], "intermediate 2": ["F -0.469 -0.339 3.406", "Si -0.070 -0.487 1.782", "F 1.275 0.537 1.933", "F -1.179 0.845 1.480", "Si 0.126 -0.874 -0.574", "Si 1.907 0.265 -1.583", "Si 0.468 -3.135 -1.072", "Ge -1.828 -0.181 -1.774", "F 0.786 -1.901 2.133", "O -0.672 3.016 0.240", "O -1.759 -1.689 1.703", "O 1.614 3.108 1.148", "H 3.198 -0.005 -0.891", "H 1.695 1.738 -1.569", "H 2.080 -0.137 -3.008", "H -0.587 -3.997 -0.470", "H 1.780 -3.614 -0.554", "H 0.459 -3.391 -2.541", "H -1.866 1.355 -1.966", "H -1.931 -0.808 -3.185", "H -3.118 -0.568 -1.011", "H 2.311 3.191 0.477", "H 0.358 3.127 0.564", "H -0.973 2.161 0.677", "H -2.540 -1.250 1.321", "H -2.040 -2.006 2.580", "H -0.686 2.859 -0.723", "H 1.663 2.181 1.475"], "saddle 3": ["F -1.607 -0.113 2.200", "Si -2.259 -0.760 0.838", "F -2.453 -1.167 -0.743", "F -3.817 -0.828 1.310", "Si 0.652 -0.773 -0.422", "Si 0.639 -3.020 -1.086", "Si 0.545 0.312 -2.498", "Ge 3.043 -0.570 -0.104", "F -1.796 -2.283 1.253", "O -1.151 2.950 1.514", "O -2.360 0.981 0.240", "O 0.782 1.364 2.004", "H -0.652 -3.442 -1.703", "H 0.867 -3.940 0.069", "H 1.695 -3.368 -2.087", "H 1.427 -0.242 -3.571", "H -0.835 0.313 -3.074", "H 0.924 1.754 -2.375", "H 3.450 0.861 0.350", "H 3.581 -1.512 1.009", "H 3.923 -0.870 -1.352", "H 0.606 0.605 1.332", "H -0.945 3.736 0.978", "H 0.057 2.080 1.841", "H -2.418 1.158 -0.715", "H -1.927 1.755 0.713", "H -1.627 3.275 2.299", "H 1.655 1.745 1.783"], "the products' complex": ["F -1.231 3.531 -2.333", "Si -0.047 2.423 -1.993", "F -1.053 1.103 -2.136", "F 1.101 3.554 -1.584", "Si -0.807 -1.505 0.765", "Si 1.274 -1.249 1.815", "Si -2.125 -3.023 1.974", "Ge -0.516 -2.309 -1.471", "F 0.490 2.302 -3.563", "O 1.325 2.688 1.589", "O 1.308 1.127 -1.473", "O -0.524 2.447 -0.187", "H 1.912 -2.583 1.976", "H 1.114 -0.639 3.162", "H 2.183 -0.389 1.014", "H -3.453 -3.205 1.329", "H -1.441 -4.343 2.022", "H -2.340 -2.553 3.369", "H -1.800 -2.133 -2.305", "H 0.634 -1.571 -2.195", "H -0.146 -3.807 -1.445", "H -1.123 1.732 0.091", "H -1.505 -0.189 0.731", "H 2.108 2.173 1.333", "H 2.231 1.360 -1.674", "H 1.167 0.210 -1.775", "H 1.056 2.321 2.447", "H 0.210 2.528 0.518"]}, "notes_on_the_results": {"doubts": ["The structures' own method gives a barrier 36 kJ/mol higher, so ωB97M-V's own saddle may lie elsewhere."]}, "run_times": ["search by a learned potential (OrbMol-v2) plus a model of solvation (28 atoms): 940 s on 32 vCPUs (AMD EPYC).", "convergence of saddles, with the descents to their ends, by B3LYP-D4 in C-PCM water, in PySCF, 13 runs (28 atoms): 123 to 2,896 s each on 16 vCPUs (AMD EPYC, Intel Xeon).", "relaxation of the lowest candidates by B3LYP-D4 in C-PCM water, in PySCF, 5 runs (28 atoms): 343 to 968 s each on 16 vCPUs (AMD EPYC, Intel Xeon).", "vibrations by B3LYP-D4 in C-PCM water, in PySCF, 8 runs (28 atoms): 579 to 998 s each on 32 vCPUs (AMD EPYC, Intel Xeon).", "def2-TZVPD single points in PySCF, in four functionals in SMD water, and in ωB97M-V also in C-PCM and a vacuum, 11 runs (28 atoms): 605 to 1,182 s each on 8 vCPUs (AMD EPYC).", "search by a learned potential (OrbMol-v2) plus a model of solvation, 3 runs (11 to 17 atoms): 31 to 238 s each on 16 vCPUs (AMD EPYC).", "relaxation of the lowest candidates by B3LYP-D4 in C-PCM water, in PySCF (17 atoms): 64 s on 8 vCPUs (AMD EPYC).", "vibrations by B3LYP-D4 in C-PCM water, in PySCF, 2 runs (14 to 17 atoms): 124 to 302 s each on 16 vCPUs (AMD EPYC).", "relaxation of the lowest candidates by B3LYP-D4 in C-PCM water, in PySCF, 4 runs (2 to 14 atoms): 12 to 144 s each on 4 vCPUs (AMD EPYC, Intel Xeon).", "vibrations by B3LYP-D4 in C-PCM water, in PySCF, 3 runs (2 to 11 atoms): 7 to 113 s each on 4 vCPUs (AMD EPYC).", "search by a learned potential (OrbMol-v2) plus a model of solvation, 2 runs (2 to 5 atoms): 11 to 22 s each on 4 vCPUs (AMD EPYC, Intel Xeon).", "def2-TZVPD single points in PySCF, in four functionals in SMD water, and in ωB97M-V also in C-PCM and a vacuum, 5 runs (2 to 17 atoms): 11 to 297 s each on 4 vCPUs (AMD EPYC, Intel Xeon)."]}